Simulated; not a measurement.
{"material": "amorphous Si₈₃N₁₇ at 2.247 g/cm³", "family": "covalent amorphous films", "design": {"base": "Si", "second": "N", "second_percent": 17, "third": null, "third_percent": 0, "fourth": null, "fourth_percent": 0, "packing": 91}, "nominal_atomic_percent": {"N": 17.0, "Si": 83.0}, "method": "Learned potentials (NEPs) cooled 6 melts of about 100 atoms (starting temperature 2500 to 3100 K) at 4.4 to 21 K/ps, at the design's density. Of several coolings of each, the amorphous one of lowest energy was annealed by the learned potential PET-MAD. The amorphous ones were 6 from NEP89. r²SCAN+rVV10 then relaxed each glass's atoms at 0 K. Springs hindered gas molecules from forming while it was hot, and where there is Si they also hinder any O from bonding to C or H. The density is an input. So fast a quench leaves far more dangling bonds than a real film has, and the composition may really crystallise or unmix. VASP then calculated the cells in r²SCAN+rVV10 at one k-point, without spin. A cell counts as relaxed if no force is over 0.15 eV/Å. A learned potential proposes how the ions follow a strain or a field, and directions in which it slides are pinned. That can leave one cell's modulus a fifth too high. The moduli are Voigt's averages, an upper bound. Neighbours are counted within 0.4 Å of the sum of their covalent radii but not across four-membered rings, and their means are over the atoms other than hydrogen. The mean bond length averages each kind of bond's median, and leaves out bonds to hydrogen. The formation energy is from the elements' crystals and molecules, whose runs had their own cutoff and k-meshes, with no correction. The electrons' responses are plain r²SCAN's. The spectrum is of independent electrons on a finer mesh, with the empty bands raised by HSE06's shift. The index is at 633 nm, from ε∞ in a finite field, with that spectrum's dispersion. A defect's absorption can pull a cell's index below √ε∞.", "check_against_measurements": {"summary": "Against measurements on deposited films, at their measured densities, this method's mean error, and its root-mean-square error in a change, were: Young's modulus 15% high and 31% (9 cases, and 4 with no value); index 31% high and 76% (10 cases, and 7 with no value); dielectric constant κ 4% low and 23% (13 cases, and 1 with no value). Over amorphous materials of all sorts, they were 1% high and 2% for 50 bond lengths, and 1% high and 13% for 53 coordination numbers. The index did no better than predicting no change. No formation energy or thermal conductivity was compared.", "properties": {"Young's modulus": {"bar": "missed, with an error in a change of 31%, against a bar of 22% and 143% for predicting no change", "least_change_taken_as_resolved": "37%"}, "dielectric constant κ": {"bar": "missed, with an error in a change of 23%, against a bar of 15% and 40% for predicting no change", "least_change_taken_as_resolved": "27%"}, "mean bond length": {"bar": "missed, with an error in a change of 2.7% among films, against a bar of 2% and 22% for predicting no change", "least_change_taken_as_resolved": "4%"}, "mean coordination number": {"bar": "missed, with an error in a change of 13% (15% among films), against a bar of 10% and 69% for predicting no change", "least_change_taken_as_resolved": "17%"}}, "failed": {"refractive index": "an error in a change of 76%, against a bar of 3.5% and 18% for predicting no change"}}, "caution": "Some of these results are doubtful; see the notes after them.", "density_g_per_cm3": {"mean": 2.247, "standard_error": 0.0, "cells": 6}, "youngs_modulus_gpa": {"mean": 118.438, "standard_error": 1.997, "cells": 6}, "mean_coordination": {"mean": 3.764, "standard_error": 0.012, "cells": 6}, "mean_bond_length_angstrom": {"mean": 2.227, "standard_error": 0.003, "cells": 6}, "formation_energy_ev_per_atom": {"mean": -0.033, "standard_error": 0.008, "cells": 6}, "pressure_gpa": {"mean": -4.454, "standard_error": 0.347, "cells": 6}, "reuss_lower_bound_on_youngs_modulus_gpa": 116.71, "neighbours": {"N": {"Si": {"number": 3.0, "median_distance_angstrom": 1.77}}, "Si": {"N": {"number": 0.613, "median_distance_angstrom": 1.77}, "Si": {"number": 3.307, "median_distance_angstrom": 2.397}}}, "notes_on_the_results": {"remarks": ["Cell 1 gave no response to a field. Its gap in r²SCAN is under 0.25 eV, which is too narrow for a finite field.", "Cell 3 gave no response to a field. Its gap in r²SCAN is under 0.25 eV, which is too narrow for a finite field.", "Cell 4 gave no response to a field. Its gap in r²SCAN is under 0.25 eV, which is too narrow for a finite field.", "Cell 2's response to a field is kept, but is doubtful. Its gap in r²SCAN is under 0.25 eV on the spectrum's finer mesh, and defect levels often inflate such a cell's ε∞, which here is 13.8.", "HSE06's highest filled and lowest empty levels at Γ, which may be a defect's, lie 0.36, 0.46, 0.19, 0.37 eV apart in the cells. It puts the six levels on each side of the gap 0.36 eV further apart, on average, than r²SCAN does."]}, "run_times": ["melt and quenches on learned NEPs in LAMMPS, and an anneal on PET-MAD-S 1.6, 6 runs (97 to 104 atoms): 2,215 to 2,576 s each on 4 vCPUs (Intel Xeon).", "r²SCAN+rVV10 relaxation in VASP, 6 runs (97 to 104 atoms): 298 to 719 s each on 16 vCPUs (AMD EPYC, Intel Xeon).", "r²SCAN response to a field in VASP, with no result, 3 runs: 81 to 131 s each on 16 vCPUs (AMD EPYC).", "r²SCAN+rVV10 elastic constants in VASP, 6 runs (97 to 104 atoms): 711 to 1,669 s each on 16 vCPUs (AMD EPYC, Intel Xeon).", "HSE06 levels in VASP, 4 runs (97 to 104 atoms): 104 to 162 s each on 16 vCPUs (AMD EPYC).", "r²SCAN optical spectrum in VASP, 4 runs (97 to 104 atoms): 440 to 1,133 s each on 16 vCPUs (AMD EPYC).", "r²SCAN response to a field in VASP (97 atoms): 3,668 s on 16 vCPUs (AMD EPYC).", "r²SCAN response to a field in VASP (again, by damped steps, as the Born charges had missed their sum rule) (97 atoms): 12,339 s on 16 vCPUs (AMD EPYC).", "r²SCAN+rVV10 force constants in VASP (97 atoms): 664 s on 16 vCPUs (AMD EPYC)."]}